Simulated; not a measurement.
{"formula": "Ho4RhIn", "space_group": "F-43m", "property": "electric field gradients and quadrupole couplings", "method": {"name": "r²SCAN", "program": "our DFT code", "known_error": "In our tests on 74 crystals, 83 quadrupole couplings of various elements lay typically 10% from the measured ones, and within 25% four times in five, though small ones can be far off."}, "notes": ["The gradients are for atoms at rest. Vzz is the tensor's principal value of largest size. A coupling is the size of eQVzz/h, for the isotope's tabulated quadrupole moment Q (Stone, IAEA, INDC(NDS)-0833, 2021). A site's number counts its element's sites in the structure's order.", "Spin–orbit coupling is left out, which can move the gradients at and beside In. In our tests it moved some heavy elements' by next to nothing, and Bi's in Bi₂Se₃ by over half.", "In our tests on five metals of lanthanides with 4f in the core, each relaxed in both codes, our DFT code's and VASP's gradients at atoms other than the lanthanide and Pt differed by up to a quarter, and small ones and their asymmetries by more.", "Any hyperfine field from the 4f moments of Ho is left out.", "The remaining notes are on the crystal's structure and ground state.", "Ho is calculated as trivalent, with its 4f electrons held in the core, so their moment and levels are left out. Its PAW file is pslibrary's, regenerated with an added f projector that was set by agreement with VASP."], "caution": "Some of these results are doubtful; see the notes after them.", "values": {"sites": {"Ho1": {"Vzz_1e21_V_per_m2": null}, "Ho2": {"Vzz_1e21_V_per_m2": null}, "Ho3": {"Vzz_1e21_V_per_m2": null}, "Rh": {"Vzz_1e21_V_per_m2": 10.6, "asymmetry": 0.0}, "In": {"Vzz_1e21_V_per_m2": 10.8, "asymmetry": 0.0, "Vzz_axis": "along ⟨111⟩", "isotope": "115In", "quadrupole_coupling_size_MHz": 202, "highest_NQR_line_MHz": 33.6}}}, "structure": {"cell": {"a": 13.512}, "sites": [["Ho", "16e", 0.0992, 0.0992, 0.0992], ["Ho", "24f", 0.3115, 0, 0], ["Ho", "24g", 0.5606, 0.25, 0.25], ["Rh", "16e", 0.8922, 0.8922, 0.8922], ["In", "16e", 0.3329, 0.3329, 0.3329]], "relaxed_in": "r²SCAN", "starting_structure": "a calculated one from the Materials Project"}, "ground_state": {"method": "r²SCAN", "program": "our DFT code", "energy_above_hull_meV_per_atom": 0, "magnetic_order_without_4f_moments": "none"}, "notes_on_the_results": {"notes": ["In 10²¹ V/m², Vzz comes out as −1.99 (asymmetry 0.00) at Ho1, +4.49 (asymmetry 0.71) at Ho2 and −9.61 (asymmetry 0.09) at Ho3. That isn't given as a value, since the 4f electrons are frozen as a round shell, which leaves out their own gradient.", "Among the atoms of In, Vzz lies along 4 different directions.", "By Löwdin's projections, In's p orbital along the axis of Vzz holds 0.72 electrons, and the two across it 0.90 each on average. These counts move charge from anions to cations, so they compare only between sites with like neighbours, and to about 0.03 electron. In our tests an imbalance of under 0.2 electron followed the gradient poorly.", "At Rh, a coarser mesh of k-points may change the gradient by up to a quarter, or by 0.04 × 10²¹ V/m² where it is small."]}, "run_times": {"this_property": ["Our DFT code, r²SCAN single point with electric field gradients, 2 runs (24 atoms): 26 s (6×6×6 k-mesh) and 30 s (7×7×7 k-mesh) on 16 vCPUs (AMD EPYC).", "Our DFT code, r²SCAN single point (24 atoms, 6×6×6 k-mesh): 42 s on 16 vCPUs (AMD EPYC).", "Together these used 26 vCPU-minutes."]}}